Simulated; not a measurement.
{"formula": "YTaO4", "space_group": "P2_1/c", "property": "relaxed structure and formation energy", "method": {"name": "r²SCAN", "program": "dft", "known_error": "On oxides and halides in our tests, it missed measured formation enthalpies by 0.07 eV per atom and volumes by 1% on average. Its competing phases and elements may have used any of our builds. Put on one zero, their energies agreed within 0.13 meV per atom in nine of ten, but about one magnetic run in fifty ended in another state."}, "notes": ["A learned potential took the relaxation's first steps, and DFT finished it. No distortion of lower symmetry was looked for, except any that an order of spins or orbitals brings, so the crystal may be unstable against one.", "The values with spin–orbit coupling rest on a further run, with no atom moved. All the others leave it out.", "The hull is built from a list of measured and predicted phases of these elements, in the same method. Most of those were relaxed by a learned potential and then loosely by DFT, which in a few left the potential's cell as it was.", "In our tests the cohesive energies of 22 transition metals missed by 0.4 eV per atom on average, and a compound carries its elements' errors in proportion.", "A label such as O1 counts that element's sites, in the structure's order.", "The formation energy is relative to hcp Y (ferromagnetic in r²SCAN, unlike the real metal; the moments lower that metal by about 40 meV per Y atom), bcc Ta and O₂ molecules.", "In a wide-gap oxide of Ti, V, Nb, Ta, Mo or W, the gap in r²SCAN is typically 0 to 15% below the measured edge of absorption, by our tests."], "structure": {"cell": {"a": 7.515, "b": 5.311, "c": 7.542, "beta": 98.26}, "sites": [["Y", "4e", 0.146, 0.2218, 0.3897], ["Ta", "4e", 0.336, 0.7295, 0.1856], ["O", "4e", 0.1112, 0.5127, 0.1705], ["O", "4e", 0.1743, 0.0014, 0.1195], ["O", "4e", 0.3317, 0.6278, 0.9365], ["O", "4e", 0.4336, 0.0976, 0.8097]], "relaxed_in": "r²SCAN", "before_relaxation": {"source": "a calculated one from the Alexandria database", "space_group": "P2_1/c", "cell": {"a": 7.624, "b": 5.358, "c": 7.616, "beta": 98.61}, "sites": [["Y", "4e", 0.1472, 0.2202, 0.3884], ["Ta", "4e", 0.3359, 0.731, 0.1864], ["O", "4e", 0.1108, 0.5165, 0.1728], ["O", "4e", 0.1772, 0.0062, 0.1191], ["O", "4e", 0.3301, 0.6292, 0.9374], ["O", "4e", 0.435, 0.0966, 0.8071]]}}, "values": {"formation_energy_eV_per_atom": -3.542, "energy_above_hull_meV_per_atom": 21, "cohesive_energy_eV_per_atom": 7.45, "band_gap_eV": 4.32, "gap_is_direct": false, "least_direct_gap_eV": 4.44, "density_g_per_cm3": 7.44, "volume_Å3_per_atom": 12.41, "magnetic_order": "none", "formation_energy_with_spin_orbit_eV_per_atom": -3.54, "band_gap_with_spin_orbit_eV": 4.27, "least_direct_gap_with_spin_orbit_eV": 4.35, "dimensions_of_bonding": 3, "is_polar": false, "nearest_neighbours_Å": {"Ta–O": 1.91, "Y–O": 2.22}, "neighbours": {"Y": "8 O (7 at 2.22 to 2.52 and 1 at 2.82 Å)", "Ta": "6 O at 1.91 to 2.06 Å [TaO₆ octahedron, angles 78 to 100°]", "O1": "1 Ta at 2.03 Å and 3 Y (1 at 2.22, 1 at 2.25 and 1 at 2.50 Å)", "O2": "1 Ta at 1.91 Å and 3 Y (1 at 2.26, 1 at 2.39 and 1 at 2.82 Å)", "O3": "2 Ta at 1.95 and 2.04 Å (142° apart) and 1 Y at 2.32 Å", "O4": "2 Ta at 1.96 and 2.06 Å (131° apart) and 1 Y at 2.52 Å"}, "shortest_distances_of_other_pairs_Å": {"Y–Ta": 3.44, "Ta–Ta": 3.66, "Y–Y": 3.77}, "lowest_mixture_of_other_formulas": [{"formula": "YTa3O9", "space_group": "P2_1/m", "share_of_atoms": 0.542, "formation_energy_eV_per_atom": -3.311, "structure_is_from": "the Materials Project"}, {"formula": "Y3TaO7", "space_group": "C222_1", "share_of_atoms": 0.458, "formation_energy_eV_per_atom": -3.715, "structure_is_from": "the Materials Project"}], "energy_above_that_mixture_meV_per_atom": -46}, "measured": ["Measured on YTaO4 (C2/c): band gap 5.0 eV (transmittance).", "Measured on YTaO4 (phase not stated): density 7.5 g/cm³ (Nb-activated phosphor).", "Measured on YTaO4 (M' monoclinic, P2/c): formation enthalpy -2067 kJ/mol (powder, 298 K, oxide melt solution calorimetry with literature oxide enthalpies).", "Measured on YTaO4 (phase not stated): optical gap 5.2 eV (luminescence excitation spectrum).", "Measured on YTaO4 (P2/c): optical gap 5.1 eV (at an unstated temperature, from absorption and luminescence, on a powder).", "Measured on YTaO4 (C2/c): optical gap 5.0 eV (single crystal, absorption edge from Tauc plots of polarized transmittance).", "Measured on YTaO4 (P2/c): volume 12.21 Å³/atom (diffraction).", "Measured on YTaO4 (P2/c): volume 12.25 Å³/atom (diffraction)."], "notes_on_the_results": {"notes": ["Through its 8 O, Y shares edges with 6 Y and 4 Ta, and corners with 2 Ta. Through its 6 O, Ta shares edges with 4 Y, and corners with 2 Y and 4 Ta (Ta–O–Ta 131 to 142°).", "The crystal lies 21 meV per atom above another structure of this formula, a measured one (COD 1535553) in space group P2/c. That structure has a formation energy of −3.563 eV per atom and 12.3 Å³ per atom, and is listed with 12 atoms in its primitive cell. On its own mesh of k-points, that structure's gap is 4.6 eV in r²SCAN.", "No moments survive from a start with parallel spins.", "The band gap is indirect, from a point near k = (0.33, 0, −0.22) to a point near k = (0.45, 0.46, 0.01). The least direct gap lies at a point near k = (0, 0.2, 0). Here k is in the reciprocal axes of the conventional cell."]}, "run_times": {"relaxation_and_ground_state": ["The learned potential PET-MAD, first guess at the structure, which DFT may not use (24 atoms): 17 s on 4 vCPUs (AMD EPYC).", "r²SCAN single point, 2 runs (24 atoms): 9 s (24 k-points) and 22 s (32 k-points, spin-polarised) on 4 vCPUs (AMD EPYC).", "r²SCAN single point (24 atoms, 128 k-points): 12 s on 16 vCPUs (AMD EPYC).", "r²SCAN relaxation (24 atoms, 32 k-points, 6 steps): 9 s on 16 vCPUs (AMD EPYC).", "r²SCAN single point with band energies, 3 runs (24 atoms, 32 k-points): from 10 s (bands at 46 k-points) to 14 s (bands at 92 k-points) on 16 vCPUs (AMD EPYC), summing to 34 s.", "r²SCAN single point with band energies, 2 runs (24 atoms, 32 k-points): 12 s (bands at 8 k-points) and 13 s (bands at 15 k-points) on 4 vCPUs (AMD EPYC).", "r²SCAN+SOC single point with band energies (24 atoms, 24 k-points, bands at 15 k-points): 19 s on 16 vCPUs (AMD EPYC).", "Together these used 25 vCPU-minutes."]}}